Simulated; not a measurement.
{"material": "amorphous SiO₂/largely crystalline HfO₂ with an oxide layer of 75% Ce and 25% Sr", "family": "dipole layers between amorphous silica and largely crystalline hafnia", "design": {"dopant": "Sr", "codopant": "Ce", "share": 75}, "added_cations_1e14_per_cm2": {"Ce": 5.44, "Sr": 1.81}, "method": "Learned potentials made this structure. NEP89 quenched the two films, and PET-MAD relaxed them, and then, with every mass set to 25 u, melted the middle of the stack at 5000 K, held it at 3200 K for 4.5 ps, cooled it to 1400 K in 9 ps and then to 100 K, and relaxed it. r²SCAN at 500 eV (PAW, Γ point, dipole correction) then relaxed it for up to 12 steps, towards 0.12 eV/Å. Atoms tagged 0 stayed where the potentials put them, and those tagged 2 moved as one body. The undoped stacks' and crystalline oxides' values were calculated beforehand in the DFT code, with the same PAW files. A threshold shift is the vacuum step of a blank, which is the same stack with a layer of HfO₂, less this stack's.", "check_against_measurements": "This method missed its check: for six elements, differences between mean shifts were 0.32 V off, where 0.25 was allowed and predicting no change gives 0.44. That supports a large change's direction, and not its size. The other quantities are unchecked. No measured shift was compared for Ce. Measured with Sr alone, in other stacks: the most negative of five caps of unknown dose (Kirsch et al., Applied Physics Letters, 2008), whose shifts were 0.25 to 0.6 V in size (Sivasubramani et al., VLSI Symposium 2007).", "limits": "There is no silicon channel, gate metal or fixed charge, and the layer was put at the interface by hand. The potentials have no explicit long-range electrostatics. PET-MAD's energies favour large dipoles more than r²SCAN's do, so it probably exaggerates differences between layers. The slab's free faces can set its gap. The melt's height is fixed by an assumed volume for each oxide, which the added thickness mostly repeats.", "note": "This is one small glass. Its step scatters from glass to glass by 0.6 to 1.2 V, depending on the layer, so only the mean of many is a prediction. A state's shares are as the DFT code divides it among the atoms, and another division would give other shares.", "zero_of_the_shifts": "The blank only adds HfO₂ to HfO₂, which should shift nothing, yet its vacuum step lies 0.26 ± 0.05 V from that of the stack with no layer, for an unknown cause. So the zero of these shifts is unsure by about that much, and those from the blank were mostly more negative than the measured ones.", "threshold_shift_of_all_cells_V": {"mean": -0.599, "standard_error": 0.063, "cells": 122, "mean_from_the_stack_with_no_layer": -0.347}, "r2SCAN": {"vacuum_step_hafnia_less_silica_eV": -0.751, "slab_gap_eV": 1.141, "highest_filled_state_shares": {"Si": 0.0, "O": 0.95, "Hf": 0.05, "Ce": 0.0, "Sr": 0.0}, "lowest_empty_state_shares": {"Si": 0.0, "O": 0.04, "Hf": 0.0, "Ce": 0.96, "Sr": 0.0}, "threshold_shift_V": -0.865, "largest_force_left_eV_per_angstrom": 0.094, "dopants": {"Ce": {"effective_coordination_number": 5.01, "oxygen_bond_angstrom": 2.252, "share_of_its_oxygens_on_Si": 0.62, "share_of_its_oxygens_on_Hf": 0.29}, "Sr": {"effective_coordination_number": 5.6, "oxygen_bond_angstrom": 2.571, "share_of_its_oxygens_on_Si": 0.55, "share_of_its_oxygens_on_Hf": 0.55}}, "Si_O_Si_bridges": 39, "oxygens_on_one_Si": 18, "O_O_bonds": 0}, "structure_from_the_learned_potentials": {"cell_angstrom": [10.5, 10.5, 29.0], "elements": "Si O Si O O O O O O Si O O O O Si Si O Si O Si O O O O Si O Si Si O O Si O O Si Si Si O O O Si O Si O O O Si Si Si Si O O O O O O O O O O O Si Si O O Si O O Si O O O O Hf O O O O O O O O O O O Hf Hf Hf O Hf O O O O O Hf Hf O O Hf O Hf O O O Hf O O O O Hf Hf O O Hf O O O O Hf Hf O O Hf Hf O O Hf O O Hf O O O Hf Hf O O O Hf O Hf O Hf O Ce Ce Ce O O O O O O Sr Ce O Ce O Sr O O O O O Ce O", "tags": "1110101011001010111000011000011000001001101011011110011011100010000111001111212221121112122211122121222212112221222121112112111221111221122122221111111111111111111111", "positions_angstrom": [[3.195, 8.413, 11.547], [0.001, 1.175, 10.311], [0.485, 8.064, 15.411], [9.895, 1.526, 6.058], [2.696, 4.598, 11.724], [2.95, 8.216, 5.335], [1.692, 7.63, 11.634], [3.954, 6.67, 8.76], [0.622, 2.116, 12.757], [7.939, 8.743, 15.3], [7.539, 0.433, 5.289], [5.524, 9.154, 5.26], [9.419, 8.106, 14.839], [8.316, 4.594, 7.701], [6.617, 9.368, 10.767], [4.426, 3.384, 8.583], [2.167, 3.692, 14.462], [7.212, 4.408, 8.982], [2.158, 2.443, 10.294], [0.412, 2.685, 6.6], [1.203, 8.597, 7.247], [1.874, 0.763, 8.225], [1.94, 2.366, 6.184], [7.048, 5.664, 10.027], [9.565, 4.92, 12.065], [10.326, 4.081, 6.036], [7.068, 9.426, 5.731], [8.041, 10.284, 8.33], [0.317, 2.795, 8.229], [5.758, 8.415, 9.752], [9.982, 2.11, 11.559], [9.375, 7.399, 7.281], [2.1, 6.208, 6.83], [9.219, 7.242, 5.663], [4.06, 9.236, 5.99], [2.875, 1.327, 7.035], [8.659, 1.431, 12.18], [3.12, 4.274, 8.255], [8.546, 5.795, 5.338], [0.688, 3.261, 13.944], [5.842, 0.114, 11.419], [1.636, 7.568, 6.057], [7.359, 8.403, 11.828], [5.764, 4.244, 8.23], [7.321, 3.076, 9.962], [3.258, 3.171, 11.258], [8.265, 1.59, 6.166], [4.338, 8.228, 8.99], [0.732, 6.969, 10.459], [4.546, 3.161, 10.194], [7.788, 10.087, 9.878], [0.289, 7.352, 5.13], [3.415, 0.221, 5.991], [10.06, 6.256, 11.289], [3.252, 8.915, 9.994], [9.588, 9.929, 7.994], [0.117, 4.663, 13.285], [4.07, 2.471, 12.477], [1.256, 9.3, 14.618], [7.849, 1.303, 7.745], [10.303, 8.498, 8.044], [2.657, 5.803, 8.304], [1.488, 6.018, 9.407], [7.112, 9.356, 7.363], [8.732, 4.411, 6.157], [4.313, 8.902, 7.541], [8.168, 8.371, 5.129], [1.099, 1.789, 9.259], [9.777, 3.642, 11.076], [0.028, 8.16, 9.616], [4.19, 2.051, 7.681], [7.878, 3.098, 5.664], [4.144, 9.922, 18.234], [7.362, 3.968, 16.093], [0.647, 5.606, 20.265], [0.517, 8.468, 16.956], [0.65, 4.053, 23.87], [2.774, 3.057, 17.884], [4.152, 4.053, 23.87], [0.651, 9.302, 23.87], [9.403, 1.644, 21.861], [0.7, 0.428, 20.226], [5.793, 3.269, 18.17], [7.652, 9.301, 23.87], [3.234, 9.594, 14.671], [4.092, 4.451, 18.364], [6.075, 6.915, 19.743], [4.153, 9.301, 23.87], [2.223, 6.857, 19.718], [5.902, 9.619, 22.05], [5.9, 1.646, 21.861], [9.403, 9.618, 22.05], [5.993, 5.892, 18.002], [3.7, 7.503, 14.541], [7.63, 4.223, 18.197], [2.401, 8.151, 23.441], [4.148, 6.861, 23.808], [4.093, 3.132, 20.035], [9.403, 2.902, 23.443], [4.161, 0.554, 20.104], [4.152, 5.486, 22.34], [7.654, 4.052, 23.871], [7.654, 6.86, 23.811], [4.153, 1.612, 23.817], [9.429, 6.622, 19.712], [2.402, 4.371, 22.052], [5.562, 8.674, 19.019], [6.438, 2.385, 13.9], [9.403, 4.366, 22.048], [5.902, 2.901, 23.444], [9.403, 8.151, 23.441], [7.562, 0.447, 20.232], [0.652, 6.86, 23.814], [4.153, 0.239, 22.345], [2.396, 6.897, 21.857], [2.324, 0.477, 18.094], [0.653, 1.611, 23.816], [7.711, 2.949, 19.849], [2.38, 1.955, 19.589], [0.823, 9.637, 18.569], [2.404, 1.649, 21.862], [4.311, 4.8, 16.201], [7.462, 9.681, 18.594], [2.402, 2.903, 23.445], [7.923, 8.038, 19.653], [0.392, 8.024, 19.659], [9.397, 1.726, 19.611], [5.903, 4.369, 22.052], [5.903, 6.894, 21.858], [5.839, 1.93, 19.729], [7.607, 5.57, 20.191], [1.14, 6.651, 14.981], [8.859, 2.592, 17.663], [7.653, 0.236, 22.343], [0.652, 5.488, 22.341], [9.398, 0.009, 18.37], [4.201, 5.957, 20.122], [7.652, 1.61, 23.812], [0.654, 0.239, 22.344], [7.611, 8.66, 16.863], [7.654, 5.486, 22.341], [9.405, 6.894, 21.859], [5.902, 8.152, 23.44], [2.403, 9.623, 22.053], [8.12, 2.185, 15.555], [2.704, 5.907, 13.508], [4.409, 2.938, 14.713], [4.233, 7.194, 11.817], [3.298, 9.552, 12.648], [2.507, 5.77, 18.13], [8.052, 5.066, 12.588], [10.221, 2.828, 15.152], [4.211, 9.124, 16.404], [0.71, 4.209, 17.259], [6.383, 6.362, 12.016], [2.756, 8.64, 19.013], [6.458, 2.142, 11.708], [8.071, 10.29, 14.786], [9.459, 9.65, 12.801], [6.84, 7.719, 14.586], [0.544, 2.833, 19.405], [3.729, 1.03, 15.002], [5.962, 0.576, 18.105], [5.019, 5.314, 13.675], [5.344, 6.605, 15.756], [9.224, 5.515, 18.074]]}, "structure_after_r2SCAN": {"cell_angstrom": [10.5, 10.5, 29.0], "elements": "Si O Si O O O O O O Si O O O O Si Si O Si O Si O O O O Si O Si Si O O Si O O Si Si Si O O O Si O Si O O O Si Si Si Si O O O O O O O O O O O Si Si O O Si O O Si O O O O Hf O O O O O O O O O O O Hf Hf Hf O Hf O O O O O Hf Hf O O Hf O Hf O O O Hf O O O O Hf Hf O O Hf O O O O Hf Hf O O Hf Hf O O Hf O O Hf O O O Hf Hf O O O Hf O Hf O Hf O Ce Ce Ce O O O O O O Sr Ce O Ce O Sr O O O O O Ce O", "tags": "1110101011001010111000011000011000001001101011011110011011100010000111001111212221121112122211122121222212112221222121112112111221111221122122221111111111111111111111", "positions_angstrom": [[3.154, 8.272, 11.5], [-0.089, 1.07, 10.208], [0.251, 7.785, 15.115], [9.895, 1.526, 6.058], [2.655, 4.51, 11.578], [2.95, 8.216, 5.335], [1.647, 7.513, 11.6], [3.954, 6.67, 8.76], [0.528, 1.905, 12.634], [7.735, 8.43, 14.972], [7.539, 0.433, 5.289], [5.524, 9.154, 5.26], [9.212, 7.811, 14.491], [8.316, 4.594, 7.701], [6.596, 9.324, 10.724], [4.426, 3.384, 8.583], [2.088, 3.426, 14.315], [7.217, 4.393, 8.971], [2.108, 2.309, 10.304], [0.412, 2.685, 6.6], [1.203, 8.597, 7.247], [1.874, 0.763, 8.225], [1.94, 2.366, 6.184], [7.084, 5.63, 10.022], [9.499, 4.778, 11.988], [10.326, 4.081, 6.036], [7.068, 9.426, 5.731], [8.041, 10.284, 8.33], [0.317, 2.795, 8.229], [5.758, 8.386, 9.699], [9.876, 1.99, 11.454], [9.375, 7.399, 7.281], [2.1, 6.208, 6.83], [9.219, 7.242, 5.663], [4.06, 9.236, 5.99], [2.875, 1.327, 7.035], [8.558, 1.342, 12.119], [3.12, 4.274, 8.255], [8.546, 5.795, 5.338], [0.599, 3.029, 13.831], [5.757, 0.046, 11.339], [1.636, 7.568, 6.057], [7.353, 8.357, 11.762], [5.764, 4.244, 8.23], [7.284, 3.045, 9.934], [3.212, 3.057, 11.212], [8.265, 1.59, 6.166], [4.325, 8.221, 8.978], [0.671, 6.887, 10.428], [4.521, 3.09, 10.18], [7.778, 10.082, 9.877], [0.289, 7.352, 5.13], [3.415, 0.221, 5.991], [10.014, 6.137, 11.256], [3.222, 8.867, 9.984], [9.588, 9.929, 7.994], [0.06, 4.441, 13.181], [3.986, 2.375, 12.452], [1.034, 9.063, 14.404], [7.849, 1.303, 7.745], [10.303, 8.498, 8.044], [2.657, 5.803, 8.304], [1.449, 5.98, 9.367], [7.112, 9.356, 7.363], [8.732, 4.411, 6.157], [4.313, 8.902, 7.541], [8.168, 8.371, 5.129], [1.049, 1.738, 9.234], [9.722, 3.524, 10.969], [-0.016, 8.121, 9.624], [4.19, 2.051, 7.681], [7.878, 3.098, 5.664], [3.874, 9.438, 18.064], [7.104, 3.552, 15.89], [0.369, 5.078, 19.978], [0.22, 8.082, 16.671], [0.367, 3.495, 23.605], [2.526, 2.592, 17.642], [3.868, 3.495, 23.605], [0.368, 8.744, 23.605], [9.12, 1.086, 21.596], [0.411, -0.098, 19.963], [5.5, 2.777, 17.879], [7.368, 8.743, 23.604], [3.028, 9.35, 14.576], [3.827, 3.989, 18.153], [5.818, 6.419, 19.515], [3.87, 8.744, 23.605], [1.937, 6.349, 19.471], [5.619, 9.061, 21.785], [5.617, 1.088, 21.596], [9.12, 9.061, 21.784], [5.77, 5.417, 17.764], [3.526, 7.268, 14.385], [7.34, 3.757, 17.977], [2.118, 7.593, 23.176], [3.865, 6.304, 23.543], [3.83, 2.627, 19.791], [9.119, 2.344, 23.178], [3.881, 0.038, 19.861], [3.869, 4.929, 22.075], [7.371, 3.494, 23.606], [7.371, 6.302, 23.546], [3.87, 1.054, 23.552], [9.155, 6.115, 19.471], [2.118, 3.813, 21.787], [5.296, 8.131, 18.704], [6.282, 2.065, 13.822], [9.12, 3.808, 21.783], [5.619, 2.344, 23.179], [9.12, 7.593, 23.176], [7.297, -0.09, 19.963], [0.369, 6.302, 23.549], [3.87, -0.318, 22.08], [2.113, 6.339, 21.592], [2.063, -0.013, 17.833], [0.37, 1.053, 23.551], [7.419, 2.427, 19.591], [2.112, 1.451, 19.35], [0.557, 9.147, 18.328], [2.12, 1.091, 21.597], [4.086, 4.539, 15.968], [7.196, 9.18, 18.316], [2.119, 2.346, 23.18], [7.648, 7.524, 19.35], [0.115, 7.502, 19.362], [9.115, 1.196, 19.375], [5.62, 3.811, 21.787], [5.62, 6.337, 21.593], [5.574, 1.432, 19.481], [7.33, 5.042, 19.925], [0.966, 6.416, 14.675], [8.614, 2.131, 17.427], [7.37, -0.321, 22.078], [0.368, 4.931, 22.076], [9.112, -0.485, 18.098], [3.929, 5.432, 19.849], [7.369, 1.052, 23.547], [0.37, -0.319, 22.079], [7.309, 8.205, 16.51], [7.371, 4.928, 22.076], [9.122, 6.336, 21.594], [5.619, 7.594, 23.175], [2.12, 9.065, 21.788], [8.016, 1.833, 15.315], [2.588, 5.651, 13.413], [4.28, 2.647, 14.738], [4.202, 7.068, 11.734], [3.241, 9.41, 12.608], [2.236, 5.292, 17.869], [8.0, 4.888, 12.542], [10.13, 2.569, 15.021], [4.101, 8.732, 16.197], [0.425, 3.736, 17.169], [6.343, 6.292, 12.045], [2.475, 8.129, 18.741], [6.371, 2.069, 11.644], [7.899, 9.996, 14.569], [9.472, 9.505, 12.57], [6.63, 7.448, 14.213], [0.275, 2.306, 19.201], [3.55, 0.74, 14.959], [5.694, 0.079, 17.891], [5.03, 5.198, 13.591], [5.181, 6.418, 15.641], [8.926, 5.043, 17.819]]}, "run_times": ["melt and quench of 2 cells with the learned potential PET-MAD, 64 runs (166 atoms): 2,033 to 5,588 s each on 4 vCPUs (AMD EPYC, Intel Xeon).", "r²SCAN relaxation, 128 runs (166 atoms): 487 to 14,001 s each on 16 vCPUs (AMD EPYC, Intel Xeon).", "HSE06 single point, 4 runs (166 atoms): 531 to 1,068 s each on 16 vCPUs (AMD EPYC, Intel Xeon)."]}